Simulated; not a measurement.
{"material": "Al0.75Sc0.25N with As on 4.17% of the anion sites, stress-free", "series": ["Wurtzites with 2 As on anion sites, in a cell of 48 formula units, stress-free: the host changes", "Al0.75Sc0.25N with n As on anion sites, in a cell of 48 formula units, stress-free: the number n changes"], "method": "Plane-wave PAW DFT in our DFT code, with static nuclei, in a neutral periodic cell of 48 formula units, Al36Sc12N46As2. Structures were searched with the learned potential PET-MAD, which also proposed the steps, and relaxed on r²SCAN+rVV10's forces at the k-point (¼, ¼, ¼). Values in r²SCAN, PBEsol and LDA are each relaxed again in that functional, on its own lattice, and HSE06's are single points on the r²SCAN+rVV10 structures. Energies, gaps and charges are taken on four k-points that include Γ, after a search for lower electronic states, which also tries spin in the main method, and in the others if the gap is narrow. A gap is between the last filled and the first empty level there, a defect's included. The smooth cutoff is centred at 570 eV, or 510 eV in HSE06. The cell's size and c/a are free, and it keeps its hexagonal shape. The cations are in one fixed quasi-random arrangement. Coordinations are Hoppe's effective ones, with their weighted bond lengths. The dopants' and vacancies' sites aren't searched again in the reversed state, so it can differ in energy. Uniform reversal is a climbing elastic band on which the columns of atoms along c are held in step. The atoms are otherwise free. A barrier is its top over the starting state. That top wasn't tested for a second unstable direction, so a lower way may lie beside it. The polarisation is half the charge that a reversal moves along c, by Berry phases. Those phases, and the images' and the reversed state's energies, are at (¼, ¼, ¼). The steepest slope is the field along c at which the band's own path would run downhill throughout. Nothing is relaxed in a field, so it only estimates the intrinsic coercive field. Real films switch by nuclei and moving walls, at lower fields. The free path holds no atoms, and its barrier depends on the cell's size. It was searched with PET-MAD, on which its way between the saddles rests. The other methods have only the saddle that is highest in the main one.", "known_errors": ["The checks against measurements give mean differences, for r²SCAN+rVV10 unless another method is named. Our marks were set beforehand. A value's is in brackets, and changes between compositions or stresses have to be within 50% of their size, with 80% going the right way.", "The polarisation, against the remanent one of AlScN, AlBN, AlYN, AlGdN, GaScN and ZnMgO films: 7% off on 15 values (mark 10%); the changes are 37% off; 6 of 6 go the right way. This met our marks.", "The steepest slope of a uniform reversal's energy against its polarisation, in stress-free cells, against alloy films' coercive fields: 4.0 times as large on 9 values (mark 50%). This missed our marks. In clamped AlScN it's 6 times. Films switch by nuclei and moving walls.", "That slope's relative changes, against those of coercive fields: the changes are 39% off; 12 of 14 go the right way. This met our marks.", "Barriers have no measured values. Other dopants weren't checked, nor the effects of vacancies.", "VASP's r²SCAN+rVV10 differs by 1% on 6 barriers (of 228 meV per formula unit on average).", "In undoped crystals, on 24 barriers (of 409 meV per formula unit on average), the differences from the RPA are 3% for r²SCAN+rVV10, 4% for r²SCAN, 8% for PBEsol, 4% for LDA and 2% for HSE06.", "The free path is searched twice, the second time harder, and the lower sound one is kept. ", "Our DFT code warns that the Berry phases' mesh is coarse, but 2×2×4 k-points changed 7 polarisations by 0.2% at most.", "Another quasi-random arrangement of the dopants changed 12 uniform barriers by 4% on average, and 19 meV per formula unit at most."], "starting_state": {"r²SCAN+rVV10": {"a_A": 3.256, "c_A": 5.043, "c_over_a": 1.549, "mean_u": 0.3919, "least_and_most_buckling_of_a_column_A": [0.12, 0.65], "volume_per_cation_site_A3": 23.15, "by_element": {"Al": {"coordination": 3.8, "bond_A": 1.905, "bader_charge_e": 2.48}, "Sc": {"coordination": 3.9, "bond_A": 2.095, "bader_charge_e": 1.88}, "N": {"coordination": 3.8, "bond_A": 1.934, "bader_charge_e": -2.35}, "As": {"coordination": 4.3, "bond_A": 2.402, "bader_charge_e": -2.11}}}, "gap_eV": {"r²SCAN+rVV10": 2.89, "HSE06": 3.62}}, "uniform_reversal": {"by the layered hexagonal structure": {"motion": "Each buckled layer flattens, and buckles the other way.", "barrier_meV_per_formula_unit": {"r²SCAN+rVV10": 206.6, "r²SCAN": 215.6, "PBEsol": 166.6, "LDA": 162.3, "HSE06": 206.6}, "polarisation_uC_per_cm2": {"r²SCAN+rVV10": 111.7, "r²SCAN": 111.8, "PBEsol": 110.5, "LDA": 111.9}, "steepest_slope_as_a_field_there_and_back_MV_per_cm": {"r²SCAN+rVV10": [23.4, 20.7], "r²SCAN": [24.3, 21.8], "PBEsol": [19.2, 16.9], "LDA": [19.2, 16.9]}, "reversed_state's_energy_meV_per_formula_unit": {"r²SCAN+rVV10": 41.3, "r²SCAN": 41.5, "PBEsol": 37.4, "LDA": 37.2}, "r²SCAN+rVV10": {"anions'_mean_travel_against_the_cations_A": 1.084, "effective_charge_of_an_anion_over_that_travel_e": -2.98, "images": {"charge_switched_uC_per_cm2": [0.0, 6.7, 16.0, 29.8, 50.1, 79.9, 120.6, 148.5, 174.3, 193.4, 206.9, 216.6, 223.4], "energy_meV_per_formula_unit": [0.0, 10.3, 39.0, 85.1, 140.6, 188.2, 206.2, 196.2, 162.0, 117.4, 78.0, 50.9, 41.3], "largest_force_left_eV_per_A": 0.07}}, "top": {"r²SCAN+rVV10": {"a_A": 3.421, "c_A": 4.363, "c_over_a": 1.275, "mean_u": 0.5074, "least_and_most_buckling_of_a_column_A": [-0.04, 0.01], "volume_per_cation_site_A3": 22.11, "by_element": {"Al": {"coordination": 4.2, "bond_A": 1.959, "bader_charge_e": 2.5}, "Sc": {"coordination": 4.6, "bond_A": 2.121, "bader_charge_e": 1.87}, "N": {"coordination": 4.3, "bond_A": 1.989, "bader_charge_e": -2.36}, "As": {"coordination": 4.9, "bond_A": 2.328, "bader_charge_e": -2.08}}}, "gap_eV": {"r²SCAN+rVV10": 1.69, "HSE06": 2.46}}}}, "lowest_free_path_found": {"search": "PET-MAD relaxed 10 paths, towards 1 reversed state. The one that was kept, by its r²SCAN+rVV10 top, began as the route by the layered hexagonal structure, taken by single columns. It has 21 high summits in PET-MAD, of which r²SCAN+rVV10 refined 2.", "barrier_meV_per_formula_unit": {"r²SCAN+rVV10": 79.2, "r²SCAN": 76.1, "PBEsol": 76.5, "LDA": 79.6, "HSE06": 76.2}, "r²SCAN+rVV10": {"barrier_eV_per_cell": 3.8, "barrier_over_the_lowest_uniform_one": 0.38, "columns_at_the_top": {"under a fifth of the way": 8, "on their way": 2, "over four fifths of the way": 14}}, "top": {"r²SCAN+rVV10": {"a_A": 3.265, "c_A": 5.095, "c_over_a": 1.561, "mean_u": 0.5337, "least_and_most_buckling_of_a_column_A": [-0.68, 0.64], "volume_per_cation_site_A3": 23.51, "by_element": {"Al": {"coordination": 3.8, "bond_A": 1.9, "bader_charge_e": 2.49}, "Sc": {"coordination": 3.9, "bond_A": 2.097, "bader_charge_e": 1.89}, "N": {"coordination": 3.8, "bond_A": 1.93, "bader_charge_e": -2.35}, "As": {"coordination": 4.3, "bond_A": 2.388, "bader_charge_e": -2.11}}}, "gap_eV": {"r²SCAN+rVV10": 2.77, "HSE06": 3.51}}}, "changes": {"from": "AlN with Sc on 25% of the cation sites, stress-free", "the barrier to uniform reversal by the layered hexagonal structure, in meV per formula unit": {"r²SCAN+rVV10": 89.2, "r²SCAN": 88.8, "PBEsol": 81.2, "LDA": 82.5, "HSE06": 91.3, "methods_agree_on_the_sign": "yes"}, "the barrier on the lowest free path found, in meV per formula unit": {"r²SCAN+rVV10": 4.0, "r²SCAN": 2.9, "PBEsol": 5.1, "LDA": 6.2, "HSE06": 3.9, "methods_agree_on_the_sign": "yes"}, "the polarisation that reverses by the layered hexagonal structure, in μC/cm²": {"r²SCAN+rVV10": -5.2, "r²SCAN": -5.5, "PBEsol": -5.1, "LDA": -4.7, "methods_agree_on_the_sign": "yes"}}, "r²SCAN+rVV10_structure_at_the_top_by_the_layered_hexagonal_structure": {"cell_A": [[10.262, 0.0, 0.0], [0.0, 11.85, 0.0], [0.0, 0.0, 8.725]], "fractional_positions": {"Al": "0.9936 0.0039 0.9628; 0.1521 0.2527 0.9635; 0.9955 0.1608 0.2238; 0.1351 0.4079 0.2162; 0.9937 0.0015 0.4788; 0.1532 0.2528 0.4776; 0.9922 0.1661 0.7176; 0.1487 0.4150 0.7247; 0.9915 0.4991 0.9605; 0.9946 0.6650 0.2270; 0.1347 0.9118 0.2218; 0.9936 0.4998 0.4801; 0.1534 0.7524 0.4755; 0.9913 0.6643 0.7146; 0.1486 0.9151 0.7197; 0.3256 0.2015 0.2244; 0.5283 0.4037 0.2270; 0.5077 0.2475 0.4733; 0.3317 0.5003 0.9483; 0.5116 0.7457 0.9574; 0.5302 0.9119 0.2208; 0.5129 0.7516 0.4832; 0.5180 0.9121 0.7214; 0.8368 0.2483 0.9663; 0.6740 0.1597 0.2292; 0.6756 0.9977 0.4764; 0.8341 0.2457 0.4754; 0.6751 0.1630 0.7148; 0.8366 0.4131 0.7181; 0.6759 0.5018 0.9624; 0.8356 0.7484 0.9665; 0.8395 0.9145 0.2274; 0.6766 0.4986 0.4787; 0.8367 0.7513 0.4746; 0.6795 0.6670 0.7169; 0.8377 0.9140 0.7148", "Sc": "0.1515 0.7490 0.9676; 0.3294 0.9966 0.9534; 0.5072 0.2505 0.9748; 0.3338 0.9909 0.4937; 0.3269 0.1773 0.7182; 0.5134 0.4160 0.7194; 0.3351 0.7009 0.2243; 0.3251 0.4942 0.4874; 0.3328 0.6765 0.7191; 0.6796 0.9970 0.9678; 0.8372 0.4077 0.2233; 0.6757 0.6645 0.2238", "N": "0.9912 0.0023 0.2278; 0.1481 0.2521 0.2267; 0.9965 0.1630 0.4776; 0.1453 0.4119 0.4857; 0.9921 0.0043 0.7226; 0.1442 0.2544 0.7233; 0.9948 0.1653 0.9728; 0.1498 0.4157 0.9632; 0.9991 0.5071 0.2282; 0.1431 0.7570 0.2310; 0.9956 0.6628 0.4776; 0.1460 0.9122 0.4873; 0.9925 0.5028 0.7214; 0.1470 0.7524 0.7198; 0.9824 0.6560 0.9734; 0.1472 0.9218 0.9632; 0.5106 0.2458 0.2332; 0.3286 0.1903 0.4726; 0.5196 0.4106 0.4782; 0.3307 0.9926 0.7219; 0.5162 0.2406 0.7202; 0.3183 0.1849 0.9766; 0.5130 0.4253 0.9721; 0.5168 0.7616 0.2310; 0.3322 0.6857 0.4775; 0.5206 0.9115 0.4911; 0.3202 0.4938 0.7289; 0.5201 0.7495 0.7194; 0.3429 0.6738 0.9690; 0.5101 0.9041 0.9605; 0.6795 0.9974 0.2328; 0.8348 0.2347 0.2315; 0.6707 0.1614 0.4740; 0.8351 0.4114 0.4827; 0.6786 0.0006 0.7189; 0.8326 0.2486 0.7192; 0.6830 0.1685 0.9787; 0.8349 0.4111 0.9658; 0.6704 0.4930 0.2271; 0.8452 0.7564 0.2312; 0.6746 0.6633 0.4813; 0.8363 0.9147 0.4780; 0.6864 0.5069 0.7230; 0.8362 0.7524 0.7189; 0.6744 0.6654 0.9672; 0.8485 0.9064 0.9733", "As": "0.3337 0.0040 0.2238; 0.3326 0.4927 0.2102"}}, "run_times": ["one route's r²SCAN+rVV10 relaxations and elastic bands in our DFT code, with starts and steps from PET-MAD (96 atoms): 754 s on 8 vCPUs (AMD EPYC 9755).", "a search for paths with PET-MAD, and its r²SCAN+rVV10 saddles in our DFT code, 2 runs (96 atoms): 2,227 to 7,497 s each on 16 vCPUs (Intel Xeon 6975P-C, Intel Xeon Platinum 8259CL).", "r²SCAN+rVV10 single points in our DFT code, with a search for lower electronic states and Bader charges (96 atoms): 867 s on 8 vCPUs (AMD EPYC 9755).", "the phases, bands and saddle relaxed again in r²SCAN, in our DFT code, with steps from PET-MAD (96 atoms): 639 s on 8 vCPUs (AMD EPYC 9755).", "r²SCAN single points in our DFT code, with a search for lower electronic states (96 atoms): 334 s on 8 vCPUs (AMD EPYC 9755).", "the phases, bands and saddle relaxed again in PBEsol, in our DFT code, with steps from PET-MAD (96 atoms): 523 s on 8 vCPUs (AMD EPYC 9755).", "PBEsol single points in our DFT code, with a search for lower electronic states (96 atoms): 174 s on 8 vCPUs (AMD EPYC 9755).", "the phases, bands and saddle relaxed again in LDA, in our DFT code, with steps from PET-MAD (96 atoms): 507 s on 8 vCPUs (AMD EPYC 9755).", "LDA single points in our DFT code, with a search for lower electronic states (96 atoms): 180 s on 8 vCPUs (AMD EPYC 9755).", "HSE06 single points in our DFT code, with a search for lower electronic states (96 atoms): 50 s on one H100.", "r²SCAN+rVV10 single points in our DFT code, with a search for lower electronic states and Berry phases (96 atoms): 451 s on 8 vCPUs (AMD EPYC 9755).", "r²SCAN single points in our DFT code, with a search for lower electronic states and Berry phases (96 atoms): 542 s on 8 vCPUs (AMD EPYC 9755).", "PBEsol single points in our DFT code, with a search for lower electronic states and Berry phases (96 atoms): 173 s on 8 vCPUs (AMD EPYC 9755).", "LDA single points in our DFT code, with a search for lower electronic states and Berry phases (96 atoms): 122 s on 8 vCPUs (AMD EPYC 9755)."]}